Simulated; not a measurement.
{"material": "amorphous SiO₂/largely crystalline HfO₂ with an oxide layer of 50% Hg and 50% Ta", "family": "dipole layers between amorphous silica and largely crystalline hafnia", "design": {"dopant": "Hg", "codopant": "Ta", "share": 50}, "added_cations_1e14_per_cm2": {"Hg": 3.63, "Ta": 3.63}, "method": "Learned potentials made this structure. NEP89 quenched the two films, and PET-MAD relaxed them, and then, with every mass set to 25 u, melted the middle of the stack at 5000 K, held it at 3200 K for 4.5 ps, cooled it to 1400 K in 9 ps and then to 100 K, and relaxed it. r²SCAN at 500 eV (PAW, Γ point, dipole correction) then relaxed it for up to 12 steps, towards 0.12 eV/Å. Atoms tagged 0 stayed where the potentials put them, and those tagged 2 moved as one body. The undoped stacks' and crystalline oxides' values were calculated beforehand in the DFT code, with the same PAW files. A threshold shift is the vacuum step of a blank, which is the same stack with a layer of HfO₂, less this stack's.", "check_against_measurements": "This method missed its check: for six elements, differences between mean shifts were 0.32 V off, where 0.25 was allowed and predicting no change gives 0.44. That supports a large change's direction, and not its size. The other quantities are unchecked. No measured shift was compared for Hg.", "limits": "There is no silicon channel, gate metal or fixed charge, and the layer was put at the interface by hand. The potentials have no explicit long-range electrostatics. PET-MAD's energies favour large dipoles more than r²SCAN's do, so it probably exaggerates differences between layers. The slab's free faces can set its gap. The melt's height is fixed by an assumed volume for each oxide, which the added thickness mostly repeats.", "note": "This is one small glass. Its step scatters from glass to glass by 0.6 to 1.2 V, depending on the layer, so only the mean of many is a prediction. A state's shares are as the DFT code divides it among the atoms, and another division would give other shares.", "zero_of_the_shifts": "The blank only adds HfO₂ to HfO₂, which should shift nothing, yet its vacuum step lies 0.26 ± 0.05 V from that of the stack with no layer, for an unknown cause. So the zero of these shifts is unsure by about that much, and those from the blank were mostly more negative than the measured ones.", "r2SCAN": {"vacuum_step_hafnia_less_silica_eV": -0.966, "slab_gap_eV": 1.454, "highest_filled_state_shares": {"O": 0.95, "Si": 0.0, "Hf": 0.04, "Ta": 0.0, "Hg": 0.0}, "lowest_empty_state_shares": {"O": 0.45, "Si": 0.0, "Hf": 0.04, "Ta": 0.03, "Hg": 0.49}, "threshold_shift_V": -0.449, "largest_force_left_eV_per_angstrom": 2.162, "dopants": {"Hg": {"effective_coordination_number": 2.9, "oxygen_bond_angstrom": 2.219, "share_of_its_oxygens_on_Si": 0.08, "share_of_its_oxygens_on_Hf": 0.83}, "Ta": {"effective_coordination_number": 4.9, "oxygen_bond_angstrom": 1.931, "share_of_its_oxygens_on_Si": 0.11, "share_of_its_oxygens_on_Hf": 0.79}}, "Si_O_Si_bridges": 46, "oxygens_on_one_Si": 4, "O_O_bonds": 0}, "structure_from_the_learned_potentials": {"cell_angstrom": [10.5, 10.5, 29.0], "elements": "O O O O O Si Si O Si Si Si O Si Si O O O Si O Si Si O O Si Si Si O O O O O Si O O O O O O O O Si O O O Si O O O O O O O O Si O O O Si Si O Si Si Si O Si O Si O O O O O Hf O O O Hf O Hf O O O O O O O Hf O O O Hf Hf O O O O Hf O O O O O O Hf Hf O Hf O Hf O O Hf O O Hf Hf O O Hf O Hf O Hf O Hf O Hf O O Hf O Hf O O Hf O O O O O O O Hf Hf O Ta O O O O Ta O Hg Ta O Hg O O O Hg O Ta Hg O O O", "tags": "1010110000001111001011010011000100110011101000010101110010110100101101102112222212121122122122212121111111122221112221122112111222121212212112111111111111111111111111", "positions_angstrom": [[0.001, 9.314, 16.166], [6.463, 9.793, 5.058], [8.41, 6.58, 11.872], [7.145, 3.904, 5.439], [6.583, 4.894, 12.18], [9.349, 0.867, 8.832], [5.062, 9.721, 5.896], [4.737, 3.018, 5.982], [2.286, 0.317, 5.975], [1.471, 7.931, 7.244], [6.609, 5.971, 8.331], [3.157, 4.156, 7.712], [1.994, 5.675, 11.67], [9.611, 6.26, 10.851], [1.38, 8.222, 8.812], [2.479, 2.721, 9.78], [5.326, 6.929, 7.956], [5.747, 4.28, 6.173], [2.874, 6.97, 11.978], [3.699, 2.698, 7.172], [0.337, 8.768, 9.91], [4.708, 3.622, 10.862], [3.79, 0.089, 5.339], [5.538, 3.689, 12.312], [8.681, 3.822, 6.006], [6.807, 9.943, 8.325], [10.068, 10.154, 9.613], [2.78, 9.332, 13.276], [4.597, 8.189, 5.786], [6.177, 4.528, 7.724], [0.676, 4.201, 8.35], [4.057, 2.34, 10.021], [8.748, 3.639, 7.626], [8.982, 10.395, 5.119], [4.95, 3.993, 13.79], [6.797, 5.966, 9.881], [1.889, 9.407, 6.687], [8.011, 6.479, 7.61], [9.699, 2.279, 9.562], [7.716, 0.708, 8.823], [2.147, 4.124, 9.009], [4.516, 2.015, 8.39], [3.944, 8.976, 10.879], [9.978, 0.842, 7.335], [9.97, 1.032, 5.719], [5.452, 10.163, 7.435], [8.366, 7.775, 5.296], [2.111, 4.612, 12.868], [2.732, 6.909, 6.992], [1.231, 8.951, 11.233], [0.962, 0.732, 5.111], [4.603, 9.822, 16.614], [4.236, 1.15, 11.114], [2.696, 8.577, 11.866], [9.45, 2.54, 5.36], [2.49, 1.681, 6.849], [5.951, 7.521, 11.764], [7.912, 9.303, 5.637], [5.549, 8.927, 11.056], [6.351, 9.119, 9.645], [9.066, 6.73, 6.35], [6.892, 6.263, 11.451], [4.341, 6.862, 6.647], [4.889, 5.607, 5.742], [5.228, 0.936, 12.45], [9.337, 5.275, 5.669], [9.715, 3.767, 8.914], [6.019, 10.072, 12.103], [0.046, 7.358, 6.681], [2.324, 5.267, 10.122], [9.318, 4.902, 9.992], [7.828, 9.237, 7.27], [9.591, 9.366, 22.402], [4.313, 2.691, 20.302], [2.009, 6.729, 14.677], [0.204, 0.616, 22.123], [6.922, 7.615, 23.493], [5.771, 2.366, 23.932], [4.331, 2.364, 22.413], [2.963, 9.357, 23.875], [9.438, 9.487, 20.256], [0.519, 5.866, 23.938], [7.679, 5.448, 15.414], [5.771, 5.869, 23.932], [1.815, 2.358, 20.28], [9.665, 1.863, 20.25], [6.923, 4.116, 23.498], [2.962, 5.86, 23.886], [4.14, 9.142, 20.226], [0.204, 4.114, 22.126], [9.588, 2.366, 22.405], [2.602, 7.709, 19.807], [2.926, 0.614, 21.927], [5.451, 4.114, 22.117], [2.962, 2.356, 23.891], [2.277, 1.048, 15.577], [9.59, 5.866, 22.401], [1.473, 9.471, 19.882], [0.519, 2.363, 23.942], [5.236, 2.463, 16.286], [9.249, 7.543, 18.253], [4.627, 0.878, 13.956], [6.805, 5.901, 19.949], [5.226, 2.534, 18.557], [2.732, 4.195, 19.836], [8.732, 10.499, 18.029], [0.164, 5.816, 18.429], [5.452, 7.612, 22.107], [4.334, 5.862, 22.412], [2.929, 7.602, 21.927], [8.21, 2.37, 23.87], [7.939, 7.634, 19.766], [6.48, 7.689, 18.219], [4.09, 5.952, 20.259], [1.671, 7.611, 23.512], [1.669, 4.111, 23.518], [8.179, 4.116, 21.913], [6.447, 4.188, 18.094], [5.281, 5.888, 18.465], [8.179, 0.62, 21.913], [6.92, 0.616, 23.496], [1.562, 5.915, 20.004], [10.472, 9.206, 18.132], [8.21, 9.366, 23.863], [1.595, 2.387, 17.087], [5.152, 5.837, 16.383], [7.861, 0.567, 19.736], [2.926, 4.104, 21.934], [0.52, 9.364, 23.94], [4.336, 9.362, 22.404], [6.063, 0.644, 18.492], [1.671, 0.612, 23.514], [1.284, 7.581, 18.139], [0.207, 7.616, 22.118], [7.927, 4.27, 19.631], [5.771, 9.366, 23.926], [8.211, 5.87, 23.865], [3.955, 4.298, 18.279], [8.181, 7.614, 21.911], [1.267, 3.991, 18.357], [9.369, 5.812, 20.222], [5.449, 0.616, 22.111], [5.959, 4.223, 15.514], [5.286, 9.281, 18.604], [10.102, 4.317, 14.249], [1.344, 4.948, 14.667], [6.836, 9.328, 20.083], [9.037, 4.492, 17.963], [0.21, 5.507, 16.346], [0.766, 0.781, 18.241], [0.874, 0.862, 20.116], [9.711, 7.602, 9.948], [3.141, 7.175, 16.28], [9.182, 4.046, 15.954], [3.908, 7.595, 18.183], [1.304, 9.328, 14.651], [0.433, 6.108, 11.716], [7.081, 2.466, 19.854], [3.46, 1.629, 17.739], [7.546, 7.482, 15.534], [6.232, 2.215, 12.385], [4.103, 0.951, 15.853], [7.94, 9.942, 16.109], [10.25, 2.558, 16.341], [2.301, 3.779, 15.695], [7.658, 3.043, 15.554]]}, "structure_after_r2SCAN": {"cell_angstrom": [10.5, 10.5, 29.0], "elements": "O O O O O Si Si O Si Si Si O Si Si O O O Si O Si Si O O Si Si Si O O O O O Si O O O O O O O O Si O O O Si O O O O O O O O Si O O O Si Si O Si Si Si O Si O Si O O O O O Hf O O O Hf O Hf O O O O O O O Hf O O O Hf Hf O O O O Hf O O O O O O Hf Hf O Hf O Hf O O Hf O O Hf Hf O O Hf O Hf O Hf O Hf O Hf O O Hf O Hf O O Hf O O O O O O O Hf Hf O Ta O O O O Ta O Hg Ta O Hg O O O Hg O Ta Hg O O O", "tags": "1010110000001111001011010011000100110011101000010101110010110100101101102112222212121122122122212121111111122221112221122112111222121212212112111111111111111111111111", "positions_angstrom": [[-1.105, 8.901, 15.537], [6.463, 9.793, 5.058], [8.413, 6.5, 11.911], [7.145, 3.904, 5.439], [6.532, 4.84, 12.157], [9.377, 0.86, 8.847], [5.062, 9.721, 5.896], [4.737, 3.018, 5.982], [2.286, 0.317, 5.975], [1.471, 7.931, 7.244], [6.609, 5.971, 8.331], [3.157, 4.156, 7.712], [1.994, 5.633, 11.571], [9.606, 6.266, 10.856], [1.374, 8.207, 8.821], [2.458, 2.72, 9.773], [5.326, 6.929, 7.956], [5.747, 4.28, 6.173], [2.955, 6.846, 11.98], [3.699, 2.698, 7.172], [0.375, 8.776, 9.946], [4.735, 3.606, 10.698], [3.79, 0.089, 5.339], [5.479, 3.644, 12.154], [8.681, 3.822, 6.006], [6.807, 9.943, 8.325], [10.146, 10.183, 9.646], [2.612, 8.935, 13.513], [4.597, 8.189, 5.786], [6.177, 4.528, 7.724], [0.676, 4.201, 8.35], [4.038, 2.318, 9.945], [8.748, 3.639, 7.626], [8.982, 10.395, 5.119], [4.668, 3.862, 13.506], [6.813, 5.981, 9.886], [1.889, 9.407, 6.687], [8.011, 6.479, 7.61], [9.701, 2.288, 9.562], [7.743, 0.67, 8.867], [2.144, 4.114, 8.981], [4.516, 2.015, 8.39], [3.983, 8.978, 11.102], [9.978, 0.842, 7.335], [9.97, 1.032, 5.719], [5.452, 10.163, 7.435], [8.366, 7.775, 5.296], [2.022, 4.381, 12.591], [2.732, 6.909, 6.992], [1.298, 8.904, 11.273], [0.962, 0.732, 5.111], [4.165, 9.377, 16.108], [4.274, 1.097, 10.968], [2.709, 8.458, 11.976], [9.45, 2.54, 5.36], [2.49, 1.681, 6.849], [5.999, 7.501, 11.801], [7.912, 9.303, 5.637], [5.6, 8.895, 11.072], [6.31, 9.07, 9.615], [9.066, 6.73, 6.35], [6.893, 6.214, 11.468], [4.341, 6.862, 6.647], [4.889, 5.607, 5.742], [5.239, 0.888, 12.291], [9.337, 5.275, 5.669], [9.715, 3.772, 8.908], [6.152, 10.091, 12.004], [0.046, 7.358, 6.681], [2.342, 5.315, 10.024], [9.331, 4.926, 9.974], [7.828, 9.237, 7.27], [9.082, 8.953, 21.907], [3.84, 2.291, 19.803], [1.485, 6.477, 14.354], [-0.305, 0.203, 21.627], [6.414, 7.202, 22.998], [5.262, 1.953, 23.437], [3.823, 1.951, 21.918], [2.454, 8.944, 23.38], [8.908, 8.976, 19.741], [0.01, 5.453, 23.443], [7.363, 5.162, 15.219], [5.263, 5.456, 23.437], [1.351, 1.969, 19.71], [9.183, 1.388, 19.73], [6.414, 3.704, 23.003], [2.453, 5.448, 23.391], [3.626, 8.779, 19.724], [-0.304, 3.701, 21.63], [9.08, 1.953, 21.91], [2.14, 7.341, 19.294], [2.417, 0.201, 21.432], [4.943, 3.701, 21.621], [2.454, 1.943, 23.396], [1.842, 0.694, 15.106], [9.081, 5.453, 21.906], [0.933, 9.073, 19.425], [0.011, 1.95, 23.447], [4.817, 2.102, 15.861], [8.766, 7.056, 17.775], [4.409, 0.661, 13.648], [6.3, 5.519, 19.459], [4.774, 2.141, 18.097], [2.294, 3.817, 19.349], [8.134, 9.885, 17.583], [-0.262, 5.416, 18.032], [4.944, 7.199, 21.612], [3.825, 5.449, 21.917], [2.42, 7.189, 21.431], [7.701, 1.957, 23.375], [7.439, 7.224, 19.298], [6.11, 7.322, 17.619], [3.605, 5.549, 19.77], [1.162, 7.198, 23.016], [1.161, 3.698, 23.023], [7.67, 3.703, 21.418], [6.004, 3.827, 17.565], [4.772, 5.534, 18.027], [7.67, 0.207, 21.418], [6.411, 0.204, 23.0], [1.106, 5.543, 19.528], [9.948, 8.787, 17.735], [7.702, 8.954, 23.368], [1.16, 2.005, 16.644], [4.731, 5.564, 15.925], [7.33, 0.142, 19.292], [2.418, 3.691, 21.439], [0.012, 8.951, 23.444], [3.827, 8.949, 21.909], [5.574, 0.23, 18.024], [1.163, 0.199, 23.018], [0.784, 7.246, 17.637], [-0.302, 7.204, 21.622], [7.454, 3.892, 19.149], [5.263, 8.953, 23.43], [7.702, 5.457, 23.37], [3.525, 3.908, 17.781], [7.672, 7.201, 21.415], [0.83, 3.616, 17.881], [8.878, 5.41, 19.743], [4.941, 0.203, 21.616], [5.604, 3.915, 15.271], [4.824, 8.858, 18.126], [9.78, 4.092, 13.777], [1.035, 4.668, 14.249], [6.305, 8.891, 19.63], [8.637, 4.071, 17.516], [-0.218, 5.184, 15.932], [0.251, 0.31, 17.721], [0.419, 0.475, 19.645], [9.704, 7.652, 10.028], [3.258, 7.067, 15.34], [8.87, 3.859, 15.485], [3.471, 7.199, 17.724], [0.67, 8.863, 14.418], [0.451, 6.138, 11.701], [6.623, 2.073, 19.322], [3.007, 1.192, 17.275], [7.865, 7.281, 15.526], [6.207, 2.19, 12.327], [3.661, 0.567, 15.443], [7.834, 11.234, 15.745], [9.838, 2.211, 15.829], [1.885, 3.462, 15.324], [7.356, 2.602, 15.072]]}, "run_times": ["melt and quench of 2 cells with the learned potential PET-MAD, 64 runs (166 atoms): 2,967 to 5,848 s each on 4 vCPUs (AMD EPYC, Intel Xeon).", "r²SCAN relaxation, 120 runs (166 atoms): 178 to 1,209 s each on 16 vCPUs (AMD EPYC, Intel Xeon).", "HSE06 single point, 3 runs (166 atoms): 631 to 930 s each on 16 vCPUs (AMD EPYC, Intel Xeon)."]}